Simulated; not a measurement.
{"subject": "Diffusion of one Na adatom on bare anatase TiO₂(101)", "series": ["Adatoms on bare anatase TiO₂(101), in which the adatom changes", "Na adatoms on bare faces of compounds and semiconductors, in which the substrate changes"], "substrate": "The cell has Ti₄₈O₉₆ and one adatom, in 11.33 × 10.25 Å at 90°, and is 28.3 Å high. The slab was cut from the bulk crystal, with 4 corrugated layers, of which the lowest is held. Its back is bare. Its lattice constants are r²SCAN+rVV10's. The clean slab was relaxed in each semilocal method, also from one random shake, which found nothing lower by over 0.02 eV.", "method": {"r²SCAN+rVV10": "Plane-wave PAW in the DFT code, with a cutoff of 570 eV (the middle of a smooth one), 2 × 2 k-points shifted off Γ, Gaussian smearing of 0.01 eV extrapolated to zero, and a dipole correction. Spin is collinear, with a free moment. Each site and saddle is converged to 0.03 eV/Å on DFT's own forces, and each saddle's DFT curvature along its path is negative or nearly zero, unless a doubt says otherwise. Forces had an SCF tolerance of 1e-6 eV an atom, which is looser than the default. Each energy had the default, and the program's search for lower electronic states.", "rev-vdW-DF2": "Converged in the same way in the same cell, with a cutoff of 510 eV. Its points began at r²SCAN+rVV10's, and it had no search of its own for other sites or paths.", "PBEsol": "Converged in the same way in the same cell, with a cutoff of 510 eV. Its points began at r²SCAN+rVV10's, and it had no search of its own for other sites or paths.", "HSE06+D3(BJ)": "Single points on r²SCAN+rVV10's structures, at 510 eV, with the search for lower electronic states. D3 has its published weights, under which its coefficients can jump along a path, so the barriers are HSE06's without it. Only each route's highest saddle was repeated.", "search": "The learned potential PET-MAD-S v1.6.0, corrected to this case's 37 r²SCAN+rVV10 points, proposed the structures. From 14 unlike places it found 2 sites and traced 5 paths between sites. Exchange with the surface's atoms isn't covered. Every energy here is DFT's, but which sites a saddle joins, and the stability of each point in other directions, rest on that corrected potential. One more round let routes stop at minima beneath the surface that lie above the lowest site, and gave no clearly lower route on the corrected potential.", "left_out": "The energies have no zero-point or thermal part, and no spin–orbit coupling. The cell is neutral, and the surface has no defects but those named."}, "known_errors": ["Against 87 measured barriers on flat faces, mostly of metals, r²SCAN+rVV10's median error is 26% (0.08 eV), more often too high than too low, which misses our mark of 20%. Between cases that share an adatom or a substrate and differ by over 0.1 eV, it has the right order in 169 of 186 pairs, with a mean error of 47% of the mean difference. The measurements have errors too, and those of different laboratories sometimes differ severalfold. Only 9 of them aren't on metals (Ge(001), Si(001), TiO2(110), graphene), and there the median error is 31% (0.09 eV), or 26% in PBEsol.", "Against 26 measured adsorption energies of metal atoms, nearly all on metals, r²SCAN+rVV10's median error is 26% (0.53 eV; always guessing the measured median gives 15%), and it binds too strongly in 21. That misses our mark of 10%.", "A harder search from other starts, begun on another potential, was made for 19 random cases of this sort (4 slower ones, on the less symmetric faces above all, had not ended, and may do worse). It changed 1 of 18 barriers by over 0.03 eV (+0.12 eV), and 3 more had a value in only one of the searches. Rearranged structures are only met by chance, and it met one over 0.1 eV below the usual search's lowest in 4 of those cases. In one its lowest site was 0.1 eV (3%) lower.", "Thicker or wider slabs of this sort weren't tried with an adatom."], "meanings": "An adsorption energy is from the clean slab and the free atom, and is negative where the atom binds. A barrier for hopping is the highest saddle on the lowest route that was found from the adatom's lowest site to a copy of it, less that site's energy. A structure counts as rearranged, and not as a site, if an atom of the slab has left its place, or if the adatom lies over 2 Å below where it would touch the slab from above (by covalent radii).", "doubts": ["Some of these results are doubtful; see the notes after them."], "energies_eV": {"barrier for hopping, in the easiest direction": {"r²SCAN+rVV10": 0.614, "rev-vdW-DF2": 0.525, "PBEsol": 0.578, "HSE06": 0.604}, "barrier for hopping, in any other direction": {"r²SCAN+rVV10": 1.035, "rev-vdW-DF2": 0.928, "PBEsol": 0.972, "HSE06": 1.03}, "adsorption energy": {"r²SCAN+rVV10": -2.7, "rev-vdW-DF2": -2.518, "PBEsol": -2.604, "HSE06+D3(BJ)": -2.462}}, "agreement_between_methods": ["The barrier for hopping spans 0.089 eV among these 4 methods, or 15% of their mean size.", "The adsorption energy spans 0.238 eV among these 4 methods, or 9% of their mean size.", "They agree on the sign of each energy that more than one of them gives."], "rates_per_second": {"about": "At 25, 100, 250 and 400 °C, for crossing one copy of that saddle from the site that its barrier counts from, by transition-state theory with no tunnelling or recrossing. Every method takes r²SCAN+rVV10's prefactors, which treat the adatom alone, on a held slab, as a quantum harmonic oscillator. The prefactors haven't been checked against measurements, and an error of 0.1 eV in a barrier changes a rate 49-fold at 25 °C and 5.6-fold at 400 °C.", "hopping, in the easiest direction": {"prefactor": "3.9e12, 3.9e12, 3.8e12, 3.8e12 (from vibrations of 2.9, 5.8 and 8.2 THz at the site, and 4.7 and 7.5 THz across the saddle)", "r²SCAN+rVV10": "1.6e2, 2.0e4, 4.7e6, 9.7e7", "rev-vdW-DF2": "5.2e3, 3.1e5, 3.4e7, 4.5e8", "PBEsol": "6.6e2, 6.0e4, 1.0e7, 1.8e8", "HSE06": "2.4e2, 2.7e4, 5.8e6, 1.1e8", "fastest_over_slowest": "32, 16, 7.2, 4.6"}, "hopping, in any other direction": {"prefactor": "8.7e12, 8.5e12, 8.4e12, 8.3e12 (from vibrations of 2.9, 5.8 and 8.2 THz at the site, and 2.2 and 7.5 THz across the saddle)", "r²SCAN+rVV10": "2.8e-5, 9.0e-2, 9.0e2, 1.5e5", "rev-vdW-DF2": "1.8e-3, 2.5e0, 9.7e3, 9.4e5", "PBEsol": "3.2e-4, 6.4e-1, 3.6e3, 4.4e5", "HSE06": "3.4e-5, 1.0e-1, 1.0e3, 1.6e5", "fastest_over_slowest": "64, 28, 11, 6.3"}}, "routes_in_r²SCAN+rVV10": {"barrier for hopping, in the easiest direction": "The route runs along [010]. On the corrected potential the route has 1 move, of 3.8 Å, and advances by (3.8, 0.0) Å.", "barrier for hopping, in any other direction": "The route runs across [010]. On the corrected potential the route has 2 moves, of 3.9 and 2.3 Å, and advances by (1.9, -5.1) Å."}, "sites_and_saddles_in_r²SCAN+rVV10": {"lowest site": {"nearest_neighbours_A": "2 O at 2.18, 1 O at 2.49, 1 O at 2.91, 2 Ti at 3.25, 2 Ti at 3.33", "height_over_the_clean_slab's_outermost_atom_A": 1.0, "most_displaced_atom_of_the_slab": "O, by 0.23 Å", "adatom's_Bader_charge_e": 0.91, "adatom's_Hirshfeld_moment_muB": 0.0, "cell's_moment_muB": 1.0, "highest_filled_and_lowest_empty_level_at_the_sampled_k_points_from_the_vacuum_eV": {"HSE06+D3(BJ)": [-3.38, -3.15]}, "atoms_around_the_adatom_A": "Na 0.00 0.00 0.00; O -1.91 -0.37 -0.99; O 1.91 -0.37 -0.99; O 0.00 1.18 -2.20; O 0.00 -2.41 -1.62; Ti 1.92 0.86 -2.49; Ti -1.92 0.86 -2.49; Ti 1.92 -1.94 -1.92; Ti -1.92 -1.94 -1.92; O 1.89 2.69 -1.69; O -1.89 2.69 -1.69; Ti 0.00 3.21 -1.91; O -1.90 -0.98 -3.40; O 1.90 -0.98 -3.40"}, "saddle of the hop in the easiest direction": {"energy_over_the_lowest_site_eV": 0.614, "nearest_neighbours_A": "1 O at 2.16, 1 O at 2.35, 1 Ti at 3.04, 1 O at 3.25, 1 Ti at 3.47", "height_over_the_clean_slab's_outermost_atom_A": 1.44, "most_displaced_atom_of_the_slab": "O, by 0.22 Å", "adatom's_Bader_charge_e": 0.93, "adatom's_Hirshfeld_moment_muB": 0.0, "cell's_moment_muB": 1.0, "highest_filled_and_lowest_empty_level_at_the_sampled_k_points_from_the_vacuum_eV": {"HSE06+D3(BJ)": [-2.87, -2.65]}, "adatom's_rough_share_of_the_motion_along_the_path": 0.97, "atoms_around_the_adatom_A": "Na 0.00 0.00 0.00; O 0.23 -1.61 -1.42; O 0.23 1.34 -1.91; Ti 0.24 -0.42 -3.00; O -1.64 -0.03 -2.81; Ti -1.66 1.94 -2.34; O 2.10 -0.03 -2.83; Ti 2.12 1.94 -2.32; Ti 0.23 -3.19 -2.33; O -3.51 -1.59 -1.43; O -1.66 3.51 -1.44"}, "saddle of the hop in another direction": {"energy_over_the_lowest_site_eV": 1.035, "nearest_neighbours_A": "1 O at 2.18, 1 O at 3.21, 2 Ti at 3.27, 2 O at 3.31, 1 Ti at 3.49", "height_over_the_clean_slab's_outermost_atom_A": 1.59, "most_displaced_atom_of_the_slab": "O, by 0.12 Å", "adatom's_Bader_charge_e": 0.94, "adatom's_Hirshfeld_moment_muB": 0.0, "cell's_moment_muB": 1.0, "highest_filled_and_lowest_empty_level_at_the_sampled_k_points_from_the_vacuum_eV": {"HSE06+D3(BJ)": [-2.62, -2.41]}, "adatom's_rough_share_of_the_motion_along_the_path": 0.96, "atoms_around_the_adatom_A": "Na 0.00 0.00 0.00; O 0.00 0.16 -2.17; O 0.00 -2.81 -1.56; Ti -1.92 0.69 -2.55; Ti 1.92 0.69 -2.55; O -1.85 2.23 -1.59; O 1.85 2.23 -1.59; Ti 0.00 -1.67 -3.06; O -1.88 -1.27 -2.97; O 1.88 -1.27 -2.97"}}, "clean_surface": {"band_edges_on_a_Γ_centred_2x2_mesh_from_the_vacuum_eV": {"r²SCAN+rVV10": [-7.74, -4.99], "HSE06+D3(BJ)": [-8.47, -4.58]}, "the_same_at_the_k_points_of_the_adatom's_runs,_which_can_miss_the_edges": {"r²SCAN+rVV10": [-7.77, -4.86], "HSE06+D3(BJ)": [-8.5, -4.44]}}, "free_atom": {"moment_muB": {"r²SCAN+rVV10": 1.0, "rev-vdW-DF2": 1.0, "PBEsol": 1.0, "HSE06+D3(BJ)": 1.0}}, "notes_on_the_results": {"doubts": ["For the lowest site, saddle of the hop in the easiest direction and saddle of the hop in another direction, the program warned in HSE06+D3(BJ) that the gap may close between the k-points."]}, "run_times": ["r²SCAN+rVV10 relaxation of a clean slab (144 atoms): 575 s on 16 vCPUs (Intel Xeon).", "search for sites and paths on the learned potential PET-MAD-S v1.6.0 (145 atoms): 342 s on 16 vCPUs (AMD EPYC).", "r²SCAN+rVV10 single points that steer the search in the DFT code, 9 runs (145 atoms): 139 to 417 s each on 16 vCPUs (AMD EPYC, AMD EPYC 9755, Intel Xeon, Intel Xeon 6975P-C).", "search for sites and paths on the learned potential PET-MAD-S v1.6.0, corrected to the DFT points so far, 4 runs (145 atoms): 674 to 1,965 s each on 16 vCPUs (AMD EPYC, Intel Xeon).", "r²SCAN+rVV10 points that settle a minimum, and its search for lower states, in the DFT code, 2 runs (145 atoms): 806 to 996 s each on 16 vCPUs (Intel Xeon).", "r²SCAN+rVV10 points that settle a saddle, and its search for lower states, in the DFT code, 2 runs (145 atoms): 729 to 4,910 s each on 16 vCPUs (AMD EPYC, Intel Xeon).", "r²SCAN+rVV10 single point of a clean slab, with the search for lower states, in the DFT code (144 atoms): 631 s on 16 vCPUs (Intel Xeon).", "r²SCAN+rVV10 states of a free atom in the DFT code (1 atoms): 80 s on 8 vCPUs (Intel Xeon).", "r²SCAN+rVV10 single point of a clean slab, for its band edges, in the DFT code (144 atoms): 10 s on one H200.", "r²SCAN+rVV10 single points for the adatom's vibrations in the DFT code, 3 runs (145 atoms): 405 to 697 s each on 16 vCPUs (AMD EPYC, Intel Xeon).", "rev-vdW-DF2 relaxation of a clean slab, 2 runs (144 atoms): 95 to 493 s each on 16 vCPUs (AMD EPYC 9755, Intel Xeon).", "rev-vdW-DF2 single point of a clean slab, with the search for lower states, in the DFT code (144 atoms): 409 s on 16 vCPUs (Intel Xeon).", "rev-vdW-DF2 states of a free atom in the DFT code (1 atoms): 24 s on 8 vCPUs (AMD EPYC).", "rev-vdW-DF2 points that settle a minimum, and its search for lower states, in the DFT code (145 atoms): 523 s on 16 vCPUs (Intel Xeon).", "rev-vdW-DF2 points that settle a saddle, and its search for lower states, in the DFT code, 2 runs (145 atoms): 506 to 543 s each on 16 vCPUs (AMD EPYC).", "PBEsol relaxation of a clean slab, 2 runs (144 atoms): 51 to 389 s each on 16 vCPUs (AMD EPYC 9755).", "PBEsol single point of a clean slab, with the search for lower states, in the DFT code (144 atoms): 182 s on 16 vCPUs (Intel Xeon 6975P-C).", "PBEsol states of a free atom in the DFT code (1 atoms): 26 s on 8 vCPUs (Intel Xeon).", "PBEsol points that settle a minimum, and its search for lower states, in the DFT code (145 atoms): 356 s on 16 vCPUs (AMD EPYC).", "PBEsol points that settle a saddle, and its search for lower states, in the DFT code, 2 runs (145 atoms): 415 to 608 s each on 16 vCPUs (AMD EPYC, Intel Xeon).", "HSE06+D3(BJ) single point of a clean slab, with the search for lower states, in the DFT code (144 atoms): 79 s on one H100.", "HSE06+D3(BJ) states of a free atom in the DFT code (1 atoms): 64 s on 8 vCPUs (Intel Xeon).", "HSE06+D3(BJ) single point of a clean slab, for its band edges, in the DFT code (144 atoms): 15 s on one H100.", "HSE06+D3(BJ) single points, with the search for lower states, in the DFT code (145 atoms): 13,898 s on 32 vCPUs (Intel Xeon)."]}